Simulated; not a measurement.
{"formula": "Mg6NiIn3", "space_group": "Pnnm", "property": "optical response and colour of a metal", "method": {"name": "r²SCAN", "program": "dft", "known_error": "In our tests on 21 metals, its reflectance near 633 nm missed the measured one by 4 percentage points in the median, but by 19 to 28 in copper, TiN and AuAl₂, and in an earlier test by 38 in VN."}, "notes": ["The spectrum is that of independent particles, without local fields or spin–orbit coupling. The free electrons' damping isn't calculated, but taken as 0.1 eV. The transitions between bands are smeared by 0.1 eV, and their lifetimes, which would smooth peaks and dips, are left out.", "A reflectance is a flat surface's at normal incidence, and the colour is that of its mirror reflection in daylight. They and ε are means over polarisations. The film is free-standing and has that mean ε, and the sunlight is AM1.5G. The sphere is far smaller than the wavelength, and a value for a range is a mean over photon energy.", "The lowest plasmon is taken as the first energy at which ε₁ rises through zero with an ε₂ under 2, or under 5 if that zero is sharp. The strongest peak of energy loss can lie far higher. Over 8 eV ε₁ often grazes zero, so the plasmon can be many eV wide, and another zero could have counted. Its energy hasn't been tested against measurement."], "values": {"unscreened_plasma_energy_of_free_electrons_eV": 4.8, "least_unscreened_plasma_energy_over_polarisations_eV": 4.26, "polarisation_of_plasmon_and_onset": "along c", "lowest_plasmon_eV": 11.59, "interband_onset_eV": null, "reflectance_percent": {"450 nm": 76, "550 nm": 76, "633 nm": 75, "650 nm": 75}, "permittivity_at_633_nm": {"ε1": -21, "ε2": 25}, "interband_ε2": {"0.5 eV": 134, "0.75 eV": 83, "1 eV": 63, "1.25 eV": 49, "1.5 eV": 34, "2 eV": 24, "3 eV": 9.1, "5 eV": 2.0}, "plasmonic_quality_−ε1/ε2_at_633_nm": 0.85, "colour_CIELAB": {"L*": 90, "a*": -1, "b*": 0, "C*": 1}, "sunlight_absorbed_by_an_opaque_piece_percent": 22, "daylight_through_a_10_nm_film_percent": 16, "width_of_hyperbolic_range_eV": 0.0, "absorption_of_a_small_sphere_in_water_um2_per_um3": {"400 to 700 nm": 9.5, "700 to 1350 nm": 2.5}, "mean_interband_ε2_from_800_to_2500_nm": 67}, "structure": {"cell": {"a": 8.526, "b": 11.12, "c": 4.55}, "sites": [["Mg", "4g", 0.0189, 0.2307, 0], ["Mg", "4g", 0.2868, 0.8858, 0], ["Mg", "4g", 0.3531, 0.5594, 0], ["Ni", "2a", 0, 0, 0], ["In", "2c", 0, 0.5, 0], ["In", "4g", 0.3434, 0.1681, 0]], "relaxed_in": "r²SCAN", "starting_structure": "a calculated one from the Alexandria database"}, "ground_state": {"method": "r²SCAN", "program": "dft", "energy_above_hull_meV_per_atom": 95, "magnetic_order": "none"}, "notes_on_the_results": {"notes": ["The free electrons' plasma energy is 4.80 eV (4.5 along a, 4.3 along b and 5.6 along c). The plasmon is given for light polarised along c, where the crystal conducts best. With the transitions between bands, the lowest plasmon lies at 11.59 eV, where that polarisation's ε₁ rises through zero and ε₂, with the free electrons' part, is 0.21.", "For light polarised along c, the ε₂ of the transitions between bands is already over 1 at 0.3 eV, the lowest energy that is looked at, so no onset is given. A clear window, in which it stays under 1 just above the plasmon, is looked for only where the plasmon lies under 5 eV.", "At 633 nm, depending on the polarisation, it reflects 73% along a, 77% along b and 75% along c, a contrast of 4 points.", "The absorption of a small sphere of it in water has no strong, clear peak between 0.5 and 5 eV, but rises to 164 μm² per μm³ by 5 eV. The sphere's plasmon needs ε₁ near −3.5 and a small ε₂."]}, "run_times": {"this_property": ["r²SCAN single point with independent-particle optics (20 atoms, 144 k-points, 72-point k-mesh for the optics, 252 bands, k·p interpolation between the k-points): 2.3 min on 16 vCPUs (Intel Xeon)."]}}